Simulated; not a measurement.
{"formula": "Ba3CuSb2O9", "space_group": "C2/m", "property": "relaxed structure and formation energy", "method": {"name": "r²SCAN+U (U = 3 eV on Cu)", "program": "dft", "known_error": "On oxides, oxysalts and halides of mono- and divalent Cu in our tests, each left out of the fit of its elements' energies, it missed measured formation enthalpies by 0.02 eV per atom on average. Its competing phases and elements may have used one too. Put on one zero, their energies agreed within 0.13 meV per atom in nine of ten, but about one magnetic run in fifty ended in another state."}, "notes": ["A learned potential took the relaxation's first steps, and DFT finished it. No distortion of lower symmetry was looked for, except any that an order of spins or orbitals brings, so the crystal may be unstable against one.", "The values with spin–orbit coupling rest on a further run, with no atom moved and the spins started along c. All the others leave it out.", "The hull is built from a list of measured and predicted phases of these elements, in the same method. Most of those were relaxed by a learned potential and then loosely by DFT, which in a few left the potential's cell as it was.", "The energies of the metals with a U, and of O₂, F₂ and Cl₂, each have a shift that is fitted to measured formation enthalpies.", "A label such as Ba1 counts that element's sites, in the structure's order.", "The formation energy is relative to bcc Ba, Cu's fitted energy, rhombohedral Sb and O₂'s fitted energy.", "Its gap is called direct or indirect in the zone of the magnetic cell, which is twice as large as the crystal's primitive cell and folds its bands.", "In our tests on ten oxides and oxychlorides of divalent Cu, the gap in r²SCAN with a U missed measured ones by 0.4 eV on average, and was from 1.0 too narrow to 0.4 too wide.", "r²SCAN+U can choose the wrong magnetic order, or give one to a crystal that really has none.", "With a U, an order of the d orbitals can distort a crystal far more than it really does."], "caution": "Some of these results are doubtful; see the notes after them.", "structure": {"cell": {"a": 9.91, "b": 5.827, "c": 7.113, "beta": 92.14}, "sites": [["Ba", "2a", 0, 0, 0], ["Ba", "4i", 0.3355, 0, 0.3451], ["Cu", "2c", 0, 0, 0.5], ["Sb", "4i", 0.3297, 0, 0.8282], ["O", "2b", 0, 0.5, 0], ["O", "4e", 0.25, 0.25, 0], ["O", "4i", 0.1596, 0, 0.6764], ["O", "8j", 0.093, 0.2588, 0.3219]], "relaxed_in": "r²SCAN+U (U = 3 eV on Cu)", "before_relaxation": {"source": "a calculated one from the Alexandria database", "space_group": "P-3m1", "cell": {"a": 5.845, "c": 7.198}, "sites": [["Ba", "1a", 0, 0, 0], ["Ba", "2d", "1/3", "2/3", 0.3451], ["Cu", "1b", 0, 0, 0.5], ["Sb", "2d", "1/3", "2/3", 0.8274], ["O", "3e", 0.5, 0, 0], ["O", "6i", 0.1701, 0.8299, 0.6744]]}}, "values": {"formation_energy_eV_per_atom": -2.261, "energy_above_hull_meV_per_atom": 7, "band_gap_eV": 1.03, "gap_is_direct": false, "least_direct_gap_eV": 1.09, "density_g_per_cm3": 6.98, "volume_Å3_per_atom": 13.68, "magnetic_order": "antiferromagnetic", "kind_of_order_is_decided_in_this_method": true, "net_moment_μB_per_formula_unit": 0.0, "formation_energy_with_spin_orbit_eV_per_atom": -2.255, "band_gap_with_spin_orbit_eV": 1.03, "dimensions_of_bonding": 3, "is_polar": false, "nearest_neighbours_Å": {"Sb–O": 1.94, "Cu–O": 1.98, "Ba–O": 2.82}, "neighbours": {"Ba1": "12 O (2 at 2.84, 8 at 2.87 and 2 at 2.91 Å) [BaO₁₂ cuboctahedron]", "Ba2": "12 O at 2.82 to 3.00 Å [BaO₁₂ cuboctahedron]", "Cu": "6 O (2 at 1.98 and 4 at 2.19 Å) [CuO₆ octahedron, uneven bonds, angles 87 to 93°]", "Sb": "6 O at 1.94 to 2.08 Å [SbO₆ octahedron]", "O1 and O2": "2 Sb at 2.05 to 2.08 Å (180° apart) and 4 Ba at 2.87 to 3.00 Å", "O3 and O4": "1 Sb at 1.94 to 1.97 Å, 1 Cu at 1.98 to 2.19 Å (Sb–O–Cu 174 to 177°) and 4 Ba at 2.82 to 2.98 Å"}, "shortest_distances_of_other_pairs_Å": {"Ba–Sb": 3.44, "Ba–Cu": 3.5, "Ba–Ba": 3.87, "Cu–Sb": 3.94}, "lowest_mixture_of_other_formulas": [{"formula": "Ba4Sb2O9", "space_group": "P6_3/m", "share_of_atoms": 0.667, "formation_energy_eV_per_atom": -2.574, "structure_is_by_analogy": true}, {"formula": "BaSb2O6", "space_group": "P-31m", "share_of_atoms": 0.2, "formation_energy_eV_per_atom": -2.174, "structure_is_from": "the Materials Project"}, {"formula": "CuO", "space_group": "C2/c", "share_of_atoms": 0.133, "formation_energy_eV_per_atom": -0.813, "structure_is_from": "the Materials Project"}], "energy_above_that_mixture_meV_per_atom": -2}, "notes_on_the_results": {"notes": ["The crystal's relaxation began in space group P-3m1 with 15 atoms in the primitive cell, and didn't keep that symmetry.", "The crystal lies 7 meV per atom above another structure of this formula, one from the Materials Project in space group Cc. That structure has a formation energy of −2.268 eV per atom and 14.1 Å³ per atom, and is listed with 30 atoms in its primitive cell. On its own mesh of k-points, that structure's gap is 1.4 eV in r²SCAN+U (a full calculation may find another magnetic order, and a gap that differs by about 1 eV).", "Occupations of the d shells' natural orbitals, out of 1 for each spin, with U = 3 eV on Cu: Cu, majority 1.00 × 3, 0.99, 0.98 and minority 1.00 × 3, 0.99, 0.27.", "The electrons with a U may settle in several states, and this is the lowest that a search found in this cell. The orbitals with a U have less symmetry than the starting structure, and the atoms were free to follow."]}, "run_times": {"relaxation_and_ground_state": ["The learned potential PET-MAD, first guess at the structure, which DFT may not use (15 atoms): 9 s on 4 vCPUs (AMD EPYC).", "r²SCAN+U single point (15 atoms, 4×4×4 k-mesh, spin-polarised): 27 s on 4 vCPUs (AMD EPYC).", "r²SCAN+U search for the lowest filling of the orbitals, 3 runs (spin-polarised, light settings): from 18 s (30 atoms, 8 k-points) to 2.5 min (15 atoms, 18 k-points) on 4 vCPUs (AMD EPYC), summing to 3.4 min.", "r²SCAN+U single point, 12 runs: from 11 s (15 atoms, 84 k-points, light settings) to 30 s (15 atoms, 4×4×4 k-mesh, spin-polarised) on 4 vCPUs (AMD EPYC), summing to 4.2 min.", "r²SCAN+U single point, 10 runs (spin-polarised): from 11 s (15 atoms, 96 k-points, light settings) to 31 s (30 atoms, 64 k-points, light settings) on 16 vCPUs (AMD EPYC), summing to 3.8 min.", "r²SCAN+U relaxation, 2 runs (15 atoms, spin-polarised, 6 steps): 24 s (100 k-points) and 25 s (90 k-points) on 16 vCPUs (AMD EPYC).", "r²SCAN+U single point with band energies, 3 runs (30 atoms, spin-polarised): from 17 s (18 k-points, bands at 13 k-points) to 43 s (96 k-points, bands at 73 k-points) on 16 vCPUs (AMD EPYC), summing to 84 s.", "r²SCAN+U+SOC single point with band energies (30 atoms, 18 k-points, bands at 13 k-points): 3.8 min on 16 vCPUs (AMD EPYC).", "Together these used 3.1 vCPU-hours."]}}